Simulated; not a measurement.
{"formula": "CaLa2MgN", "space_group": "P4/mmm", "property": "orbital make-up of the electronic states", "method": {"name": "r²SCAN+rVV10, with Löwdin's projections of the states", "program": "our DFT code", "known_error": "In our tests on 61 crystals, our DFT code and VASP agreed within 0.05 eV on a centre and 1 point on a share nine times in ten, but another choice of orbitals often changes a share by 10 to 60% of itself, and typically moves a centre by 0.1 eV, or by 0.3 for an early metal's d and 0.7 for a metal's p."}, "notes": ["Our DFT code projects the states on free atoms' orbitals, made orthogonal by Löwdin's method, and our own script averages over energy, so counts and shares are approximate.", "A shell's centre is the mean energy of the middle 80% of its filled states, over all its element's atoms, and its marks are the means around their 10% and 90% points. Its count includes its share of the bonds, so a formally empty shell has one too.", "What a shell has below the lowest energy that is counted, as in the 2s bands of N, O and F, is left out, so its count can be short.", "Energies are from the Fermi level, and states are counted down to −12 eV. A shell may have gaps between its marks, so its centre is a mean and needn't be a level. Weight in a distant band can pull a mark far out, and the centre too.", "Densities of states are of both spins, and are converged to about 5%, except beside narrow peaks and in dips. Those at the Fermi level are averaged over about 0.1 eV, so beside a steep edge they take in its tail.", "The rest of the states lies in shells that aren't named, such as most elements' outer s, or in no orbital, as between the atoms. Most metals' empty p shells aren't projected on, so their neighbours' counts and shares take in part of that weight.", "The empty d shell of Ca is projected on for the shares, and not for the counts.", "The d shells of Ca and La are wide enough to take in part of the neighbours' states, so their weight in the filled states and at the Fermi level can be too high.", "The f shell of La is empty in the free atom, so its count is mixed in from other states, and its weight in the filled states and at the Fermi level depends much on the projection."], "values": {"filled_shells": {"La 5d": {"electrons_per_atom": 2.3, "centre_eV": -1.33, "lower_mark_eV": -3.3, "upper_mark_eV": -0.1}, "La 4f": {"electrons_per_atom": 0.2, "centre_eV": -1.6, "lower_mark_eV": -3.1, "upper_mark_eV": -0.2}, "N 2p": {"electrons_per_atom": 4.2, "centre_eV": -2.69, "lower_mark_eV": -3.6, "upper_mark_eV": -1.6}}, "states_at_the_fermi_level_per_eV_per_atom": 0.84, "mean_states_per_eV_per_atom_in_ranges_from_the_fermi_level": {"−1.5 to 0 eV": 0.66, "−0.3 to 0 eV": 0.97, "0 to 0.3 eV": 0.75, "0 to 1.5 eV": 0.66}, "shares_at_the_fermi_level_percent": {"La 5d": 62, "Ca 3d": 12, "La 4f": 4, "N 2p": 1, "the rest": 21}, "states_at_the_fermi_level_per_eV_per_atom_of_its_element": {"Ca 3d": 0.5, "La 5d": 1.32, "La 4f": 0.079, "N 2p": 0.05}}, "structure": {"cell": {"a": 5.153, "c": 5.024}, "sites": [["Ca", "1a", 0, 0, 0], ["La", "2e", 0, 0.5, 0.5], ["Mg", "1c", 0.5, 0.5, 0], ["N", "1b", 0, 0, 0.5]], "relaxed_in": "r²SCAN+rVV10", "starting_structure": "a calculated one from the Alexandria database"}, "ground_state": {"method": "r²SCAN+rVV10", "program": "our DFT code", "energy_above_hull_meV_per_atom": 39, "magnetic_order": "none"}, "notes_on_the_results": {"notes": ["Within 1.5 eV of the Fermi level the density of states, per eV and atom and averaged over about 0.1 eV, is highest (1.34) at the upper end of that range. Within 1.5 eV of the Fermi level it is lowest (0.28) at −1.30 eV."]}, "run_times": {"this_property": ["Our DFT code, r²SCAN+rVV10 single point with density of states, 2 runs (5 atoms, 7×7×7 k-mesh, 13×13×13 k-mesh for the density of states): 21 to 26 s each on 4 vCPUs (AMD EPYC).", "Of these, the runs added for the analysis of the shells (methods run: r²SCAN+rVV10) used 84 vCPU-seconds.", "Of these, the runs added for the analysis of the Fermi level (methods run: r²SCAN+rVV10) used 1.7 vCPU-minutes.", "A calculation may also rest on runs that weren't added for it."]}}